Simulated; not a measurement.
{"formula": "La2IrCu", "space_group": "P4/mmm", "property": "Bader charges", "method": {"name": "r²SCAN, with Bader's analysis of the density", "program": "our DFT code", "known_error": "In our tests on over 100 crystals, our DFT code's and VASP's mean charges of an element differed by 0.01 e in the median, and by about 0.3 e at most, in perchlorates, where our DFT code's match a calculation with all the electrons."}, "notes": ["A Bader charge is not an oxidation state: in a salt it's usually smaller, and in an alloy it also counts how the atoms share the space.", "Our own script averages the atoms' charges, and gives any maximum of the density on a bond between two like atoms of a non-metal or metalloid to those atoms.", "Electrons between the atoms, as in an electride, count as an atom's unless the density has a maximum there.", "The values leave out spin–orbit coupling."], "caution": "The crystal's structure or ground state is in some doubt; see the notes after the results.", "values": {"mean_charges_e": {"La": 1.35, "Ir": -1.67, "Cu": -1.03}, "mean_basin_volumes_Å3": {"La": 21.8, "Ir": 27.5, "Cu": 24.1}}, "structure": {"cell": {"a": 3.622, "c": 7.259}, "sites": [["La", "2g", 0, 0, 0.2371], ["Ir", "1c", 0.5, 0.5, 0], ["Cu", "1d", 0.5, 0.5, 0.5]], "relaxed_in": "r²SCAN", "starting_structure": "a guess, made by putting other elements into a known structure and scaling its cell"}, "ground_state": {"method": "r²SCAN", "program": "our DFT code", "energy_above_hull_meV_per_atom": 133, "magnetic_order": "none"}, "notes_on_the_results": {"notes": ["The remaining notes are on the crystal's structure and ground state.", "Another structure of this formula, one from OQMD in space group P2_1/m, lies 132 meV per atom below the crystal."]}, "run_times": {"this_property": ["Our DFT code, r²SCAN single point with Bader charges (4 atoms, 2,250 k-points): 15 s on 4 vCPUs (AMD EPYC)."]}}